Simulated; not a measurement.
{"formula": "Fe3Pd", "space_group": "P4/mmm", "property": "orbital make-up of the electronic states", "method": {"name": "r²SCAN, with Löwdin's projections of the states", "program": "our DFT code", "known_error": "In our tests on 61 crystals, our DFT code and VASP agreed within 0.05 eV on a centre and 1 point on a share nine times in ten, but another choice of orbitals often changes a share by 10 to 60% of itself, and typically moves a centre by 0.1 eV, or by 0.3 for an early metal's d and 0.7 for a metal's p."}, "notes": ["Our DFT code projects the states on free atoms' orbitals, made orthogonal by Löwdin's method, and our own script averages over energy, so counts and shares are approximate.", "A shell's centre is the mean energy of the middle 80% of its filled states, over all its element's atoms, and its marks are the means around their 10% and 90% points. Its count includes its share of the bonds, so a formally empty shell has one too.", "Energies are from the Fermi level, and states are counted down to −12 eV. A shell may have gaps between its marks, so its centre is a mean and needn't be a level. Weight in a distant band can pull a mark far out, and the centre too.", "Densities of states are of both spins, and are converged to about 5%, except beside narrow peaks and in dips. Those at the Fermi level are averaged over about 0.1 eV, so beside a steep edge they take in its tail.", "The rest of the states lies in shells that aren't named, such as most elements' outer s, or in no orbital, as between the atoms. Most metals' empty p shells aren't projected on, so their neighbours' counts and shares take in part of that weight.", "The remaining notes are on the crystal's structure and ground state.", "r²SCAN puts the magnetic metals Cr, Fe and Co too low in energy beside many of their compounds, so one that has been made can seem unstable, most of all where that element is among its competing phases.", "r²SCAN can give a metal moments that are too large, or that the real one lacks, and can choose the wrong order."], "caution": "The crystal's structure or ground state is in some doubt; see the notes after the results.", "values": {"filled_shells": {"Fe 3d": {"electrons_per_atom": 6.7, "centre_eV": -2.97, "lower_mark_eV": -5.1, "upper_mark_eV": -1.0}, "Pd 4d": {"electrons_per_atom": 9.3, "centre_eV": -3.84, "lower_mark_eV": -5.6, "upper_mark_eV": -2.0}}, "states_at_the_fermi_level_per_eV_per_atom": 0.76, "mean_states_per_eV_per_atom_in_ranges_from_the_fermi_level": {"−1.5 to 0 eV": 0.78, "−0.3 to 0 eV": 0.63, "0 to 0.3 eV": 0.85, "0 to 1.5 eV": 0.83}, "shares_at_the_fermi_level_percent": {"Fe 3d": 69, "Pd 4d": 13, "the rest": 18}, "states_at_the_fermi_level_per_eV_per_atom_of_its_element": {"Fe 3d": 0.7, "Pd 4d": 0.4}}, "structure": {"cell": {"a": 2.921, "c": 6.006}, "sites": [["Fe", "1a", 0, 0, 0], ["Fe", "2h", 0.5, 0.5, 0.2288], ["Pd", "1b", 0, 0, 0.5]], "relaxed_in": "r²SCAN", "starting_structure": "a calculated one from the Alexandria database"}, "ground_state": {"method": "r²SCAN", "program": "our DFT code", "energy_above_hull_meV_per_atom": 22, "magnetic_order": "ferromagnetic"}, "notes_on_the_results": {"notes": ["Within 1.5 eV of the Fermi level the density of states, per eV and atom and averaged over about 0.1 eV, is highest (1.51) at the lower end of that range. Within 1.5 eV of the Fermi level it is lowest (0.42) at −0.45 eV.", "The remaining notes are on the crystal's structure and ground state.", "The crystal's relaxation moved far from the starting structure.", "The crystal's relaxation began in space group Cmmm with 4 atoms in the primitive cell, and ended within 0.03 Å of the higher symmetry of space group P4/mmm.", "The crystal lies 22 meV per atom above another structure of this formula, one from our own calculations in space group P4/nmm."]}, "run_times": {"this_property": ["Our DFT code, r²SCAN single point with density of states (4 atoms, 864 k-points, 5,324-point k-mesh for the density of states, spin-polarised): 27 s on 16 vCPUs (AMD EPYC)."]}}